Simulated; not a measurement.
{"formula": "Ba2Mn2As2O", "space_group": "C2/m", "property": "refractive index and optical absorption", "method": {"name": "r²SCAN by independent particles, moved to HSE06's gap, without excitons, local fields, phonons or spin–orbit coupling", "program": "dft", "known_error": "We have no test on magnets, and in our tests on 54 other crystals with direct gaps over 1.2 eV, it missed the refractive index measured below the gap by 3% on average."}, "notes": ["In a magnet one shift for all transitions is crude, and those within an ion's own shell, which colour many such crystals, are missing.", "The onsets share the error of HSE06's gap. In our tests on 44 magnetic insulators of 3d metals, HSE06 missed the measured gap, mostly an edge of absorption, by 0.7 eV on average, and was usually too wide.", "Coordinates of k are in the reciprocal axes of the conventional cell.", "The remaining notes are on the crystal's structure and ground state.", "r²SCAN can choose the wrong magnetic order, or give one to a crystal that really has none."], "caution": "Some of these results are doubtful; see the notes after them.", "values": {"refractive_index_at_long_wavelengths": 2.89, "electronic_permittivity": 8.34, "refractive_index_at_589_nm": 3.57, "refractive_index_at_589_nm_by_polarisation": {"along b": 3.39, "at 7° from a": 3.44, "nearly perpendicular to the ab plane": 3.87}, "birefringence_at_long_wavelengths": 0.067, "birefringence_at_589_nm": 0.477, "abbe_number": null, "onset_of_direct_absorption_at_1_per_μm_eV": 1.86, "onset_above_band_gap_eV": 0.24, "onset_of_direct_absorption_at_10_per_μm_eV": 2.33, "direct_absorption_at_589_nm_per_μm": 3.6, "efficiency_of_an_ideal_solar_cell_0.5_μm_thick_by_direct_absorption_percent": 24.6}, "structure": {"cell": {"a": 12.037, "b": 4.199, "c": 7.53, "beta": 121.79}, "sites": [["Ba", "4i", 0.4509, 0, 0.7035], ["Mn", "4i", 0.1865, 0, 0.0678], ["As", "4i", 0.1895, 0, 0.7304], ["O", "2a", 0, 0, 0]], "relaxed_in": "r²SCAN", "starting_structure": "a calculated one from the Materials Project"}, "ground_state": {"method": "r²SCAN", "program": "dft", "energy_above_hull_meV_per_atom": 0, "magnetic_order": "antiferromagnetic"}, "notes_on_the_results": {"notes": ["Every transition is moved up by 0.46 eV, which makes the least direct gap 1.62 eV, as in HSE06. That is also its band gap.", "The transition across r²SCAN's least direct gap, at the zone-boundary point k = (1, 0, 0), is weak: its Kane energy 2|p|²/m is 0.32 eV, as a mean over polarisations. The first transition at that point whose mean Kane energy is 1 eV or more lies 1.41 eV higher.", "Some polarisation reaches 1 per μm at 1.64 eV, and at 2.13 eV all of them do, a spread of 0.49 eV.", "Up to 9 eV, the mean ε₂, smoothed, has a peak of 11 at 3.5 eV.", "Light of 589 nm lies above the direct gap, so the index there is the real part of a complex one, which we haven't tested and which can change fast with the wavelength. The mean index rises by 0.4069 from 656 to 486 nm, for an Abbe number of 6.3, which doesn't count, since the crystal absorbs at or near those wavelengths.", "Sunlight (AM1.5G) offers 24.8 mA/cm² above the band gap of 1.62 eV, of which a film 500 nm thick on a mirror, with no reflection at its front, absorbs 20.3. With only the radiative loss of a perfect absorber with that gap, a film's efficiency would be 24.6%.", "The remaining notes are on the crystal's structure and ground state.", "Without a U, the gap in r²SCAN of a compound with moments on an open d shell can be several times too narrow."]}, "run_times": {"this_property": ["HSE06 single point with band energies (7 atoms, 45 k-points, bands at 4 k-points, spin-polarised): 96 s on 16 vCPUs (AMD EPYC).", "PBEsol+U single point (7 atoms, 24 k-points, spin-polarised): 6 s on 4 vCPUs (AMD EPYC).", "HSE06 single point (7 atoms, 45 k-points, spin-polarised): 59 s on 16 vCPUs (AMD EPYC).", "r²SCAN single point with independent-particle optics, 2 runs (7 atoms, 240 k-points, spin-polarised): 78 s (1 k-point for the optics, 31 empty bands) and 16 min (51 empty bands) on 4 vCPUs (AMD EPYC).", "Together these used 1.9 vCPU-hours."]}}